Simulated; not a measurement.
{"formula": "Zn2Sn", "space_group": "Cmcm", "property": "orbital make-up of the electronic states", "method": {"name": "r²SCAN, with Löwdin's projections of the states", "program": "our DFT code", "known_error": "In our tests on 61 crystals, our DFT code and VASP agreed within 0.05 eV on a centre and 1 point on a share nine times in ten, but another choice of orbitals often changes a share by 10 to 60% of itself, and typically moves a centre by 0.1 eV, or by 0.3 for an early metal's d and 0.7 for a metal's p."}, "notes": ["Our DFT code projects the states on free atoms' orbitals, made orthogonal by Löwdin's method, and our own script averages over energy, so counts and shares are approximate.", "A shell's centre is the mean energy of the middle 80% of its filled states, over all its element's atoms, and its marks are the means around their 10% and 90% points. Its count includes its share of the bonds, so a formally empty shell has one too.", "In our tests against measurement (in arXiv:1505.05245 and arXiv:2007.11150), r²SCAN put the d states of Zn and Cd 1.6 to 3.2 eV too high.", "Energies are from the Fermi level, and states are counted down to −17 eV. A shell may have gaps between its marks, so its centre is a mean and needn't be a level. Weight in a distant band can pull a mark far out, and the centre too.", "Densities of states are of both spins, and are converged to about 5%, except beside narrow peaks and in dips. Those at the Fermi level are averaged over about 0.1 eV, so beside a steep edge they take in its tail.", "These states are calculated without spin–orbit coupling, which would split Sn 5p.", "The remaining notes are on the crystal's structure and ground state.", "r²SCAN puts grey tin, the reference for Sn, about 0.1 eV per atom too far below white tin, the metal (against the real difference in Mehl et al., arXiv:2010.07168). So a metal's formation energy can be about 0.1 eV too high for each Sn atom, as our fit to measured intermetallics also finds, with a wide scatter. That changes its energy above the hull only where elemental Sn is a competing phase."], "caution": "Some of these results are doubtful; see the notes after them.", "values": {"filled_shells": {"Zn 3d": {"electrons_per_atom": 10.0, "centre_eV": -7.83, "lower_mark_eV": -8.3, "upper_mark_eV": -7.4}, "Sn 5s": {"electrons_per_atom": 1.8, "centre_eV": -7.1, "lower_mark_eV": -10.3, "upper_mark_eV": -2.4}, "Sn 5p": {"electrons_per_atom": 3.2, "centre_eV": -3.48, "lower_mark_eV": -8.2, "upper_mark_eV": -0.7}}, "states_at_the_fermi_level_per_eV_per_atom": 0.31, "mean_states_per_eV_per_atom_in_ranges_from_the_fermi_level": {"−1.5 to 0 eV": 0.33, "−0.3 to 0 eV": 0.29, "0 to 0.3 eV": 0.31, "0 to 1.5 eV": 0.33}, "shares_at_the_fermi_level_percent": {"Sn 5p": 48, "Sn 5s": 7, "Zn 3d": 2, "the rest": 44}, "states_at_the_fermi_level_per_eV_per_atom_of_its_element": {"Zn 3d": 0.009, "Sn 5s": 0.064, "Sn 5p": 0.44}}, "structure": {"cell": {"a": 3.274, "b": 12.55, "c": 5.458}, "sites": [["Zn", "4a", 0, 0, 0], ["Zn", "4c", 0, 0.3716, 0.25], ["Sn", "4c", 0, 0.6748, 0.25]], "relaxed_in": "r²SCAN", "starting_structure": "a calculated one from the Alexandria database"}, "ground_state": {"method": "r²SCAN", "program": "our DFT code", "energy_above_hull_meV_per_atom": 124, "magnetic_order": "none"}, "notes_on_the_results": {"notes": ["Within 1.5 eV of the Fermi level the density of states, per eV and atom and averaged over about 0.1 eV, is highest (0.37) at −0.65 eV. Within 1.5 eV of the Fermi level it is lowest (0.29) at −0.10 eV.", "The rest of the states lies in shells that aren't named, such as most elements' outer s, or in no orbital, as between the atoms. At the Fermi level it is so large that the named shells are a poor description. Most metals' empty p shells aren't projected on, so their neighbours' counts and shares take in part of that weight."]}, "run_times": {"this_property": ["Our DFT code, r²SCAN single point with density of states (6 atoms, 847 k-points, 5,292-point k-mesh for the density of states): 16 s on 16 vCPUs (AMD EPYC)."]}}